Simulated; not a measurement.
{"formula": "ScTi2B6", "space_group": "P6/mmm", "property": "relaxed structure and formation energy", "method": {"name": "r²SCAN", "program": "dft", "known_error": "On alloys and other crystals with few anions or none in our tests, it missed measured formation enthalpies by 0.05 eV per atom and volumes by 1.5% on average. Its competing phases and elements may have used any of our builds. Put on one zero, their energies agreed within 0.13 meV per atom in nine of ten, but about one magnetic run in fifty ended in another state."}, "notes": ["A learned potential took the relaxation's first steps, and DFT finished it. No distortion of lower symmetry was looked for, except any that an order of spins or orbitals brings, so the crystal may be unstable against one.", "The hull is built from a list of measured and predicted phases of these elements, in the same method. Most of those were relaxed by a learned potential and then loosely by DFT, which in a few left the potential's cell as it was.", "In our tests the cohesive energies of 22 transition metals missed by 0.4 eV per atom on average, and a compound carries its elements' errors in proportion.", "The states at the Fermi level are averaged over about 0.1 eV.", "The formation energy is relative to hcp Sc (ferromagnetic in r²SCAN, unlike the real metal; the moments lower that metal by about 40 meV per Sc atom), ω-Ti (lower in r²SCAN than its usual form) and α-rhombohedral B.", "Our list of phases has no other structure of this formula, so none was compared."], "values": {"formation_energy_eV_per_atom": -1.032, "energy_above_hull_meV_per_atom": 13, "cohesive_energy_eV_per_atom": 6.65, "band_gap_eV": 0.0, "states_at_fermi_level_per_eV_per_atom": 0.2, "unenhanced_sommerfeld_coefficient_mJ_per_K2_per_mol_of_atoms": 0.46, "density_g_per_cm3": 4.22, "volume_Å3_per_atom": 8.99, "magnetic_order": "none", "dimensions_of_bonding": 3, "is_polar": false, "nearest_neighbours_Å": {"B–B": 1.73, "Ti–B": 2.42, "Sc–B": 2.44}, "neighbours": {"Sc": "12 B at 2.44 Å, 6 Ti at 3.06 Å and 2 Sc at 3.32 Å", "Ti": "12 B at 2.42 Å, 3 Sc at 3.06 Å and 5 Ti (3 at 3.06 and 2 at 3.32 Å)", "B": "3 B (1 at 1.73 and 2 at 1.78 Å), 4 Ti at 2.42 Å and 2 Sc at 2.44 Å"}, "lowest_mixture_of_other_formulas": [{"formula": "TiB2", "space_group": "P6/mmm", "share_of_atoms": 0.667, "formation_energy_eV_per_atom": -1.115, "structure_is_from": "the Materials Project"}, {"formula": "ScB2", "space_group": "P6/mmm", "share_of_atoms": 0.333, "formation_energy_eV_per_atom": -0.903, "structure_is_from": "the Materials Project"}], "energy_above_that_mixture_meV_per_atom": 13}, "structure": {"cell": {"a": 5.302, "c": 3.322}, "sites": [["Sc", "1a", 0, 0, 0], ["Ti", "2c", "1/3", "2/3", 0], ["B", "6k", 0.3365, 0, 0.5]], "relaxed_in": "r²SCAN", "before_relaxation": {"source": "a calculated one from the Alexandria database", "space_group": "P6/mmm", "cell": {"a": 5.314, "c": 3.323}, "sites": [["Sc", "1a", 0, 0, 0], ["Ti", "2c", "1/3", "2/3", 0], ["B", "6k", 0.3365, 0, 0.5]]}}, "notes_on_the_results": {"notes": ["The relaxed crystal is itself among the listed phases, one from Alexandria.", "No lower state came from starting with parallel spins."]}, "run_times": {"relaxation_and_ground_state": ["The learned potential PET-MAD, first guess at the structure, which DFT may not use (9 atoms): 14 s on 4 vCPUs (AMD EPYC).", "r²SCAN single point, 5 runs (9 atoms): from 5 s (539 k-points, light settings) to 9 s (1,500 k-points) on 4 vCPUs (AMD EPYC), summing to 36 s.", "r²SCAN relaxation (9 atoms, 539 k-points, 6 steps): 10 s on 4 vCPUs (AMD EPYC).", "r²SCAN relaxation (9 atoms, 1,500 k-points, 5 steps): 6 s on 16 vCPUs (AMD EPYC).", "r²SCAN single point with band energies (9 atoms, 768 k-points, bands at 232 k-points): 12 s on 4 vCPUs (AMD EPYC).", "Together these used 6.4 vCPU-minutes."]}}